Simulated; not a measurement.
{"formula": "Ca3Zn2In3", "space_group": "Cmcm", "property": "orbital make-up of the electronic states", "method": {"name": "r²SCAN, with Löwdin's projections of the states", "program": "our DFT code", "known_error": "In our tests on 61 crystals, our DFT code and VASP agreed within 0.05 eV on a centre and 1 point on a share nine times in ten, but another choice of orbitals often changes a share by 10 to 60% of itself, and typically moves a centre by 0.1 eV, or by 0.3 for an early metal's d and 0.7 for a metal's p."}, "notes": ["Our DFT code projects the states on free atoms' orbitals, made orthogonal by Löwdin's method, and our own script averages over energy, so counts and shares are approximate.", "A shell's centre is the mean energy of the middle 80% of its filled states, over all its element's atoms, and its marks are the means around their 10% and 90% points. Its count includes its share of the bonds, so a formally empty shell has one too.", "In our tests against measurement (in arXiv:1505.05245 and arXiv:2007.11150), r²SCAN put the d states of Zn and Cd 1.6 to 3.2 eV too high.", "Energies are from the Fermi level, and states are counted down to −17 eV. A shell may have gaps between its marks, so its centre is a mean and needn't be a level. Weight in a distant band can pull a mark far out, and the centre too.", "Densities of states are of both spins, and are converged to about 5%, except beside narrow peaks and in dips. Those at the Fermi level are averaged over about 0.1 eV, so beside a steep edge they take in its tail.", "The rest of the states lies in shells that aren't named, such as most elements' outer s, or in no orbital, as between the atoms. Most metals' empty p shells aren't projected on, so their neighbours' counts and shares take in part of that weight.", "The empty d shell of Ca is projected on for the shares, and not for the counts.", "The d shell of Ca is wide enough to take in part of the neighbours' states, so its weight at the Fermi level can be too high.", "These states are calculated without spin–orbit coupling, which would split In 5p."], "values": {"filled_shells": {"Zn 3d": {"electrons_per_atom": 10.0, "centre_eV": -7.3, "lower_mark_eV": -7.5, "upper_mark_eV": -7.2}, "In 5s": {"electrons_per_atom": 1.5, "centre_eV": -5.4, "lower_mark_eV": -7.7, "upper_mark_eV": -2.0}, "In 5p": {"electrons_per_atom": 3.2, "centre_eV": -1.77, "lower_mark_eV": -5.2, "upper_mark_eV": -0.3}}, "states_at_the_fermi_level_per_eV_per_atom": 0.54, "mean_states_per_eV_per_atom_in_ranges_from_the_fermi_level": {"−1.5 to 0 eV": 0.56, "−0.3 to 0 eV": 0.63, "0 to 0.3 eV": 0.42, "0 to 1.5 eV": 0.44}, "shares_at_the_fermi_level_percent": {"In 5p": 52, "Ca 3d": 34, "In 5s": 2, "the rest": 12}, "states_at_the_fermi_level_per_eV_per_atom_of_its_element": {"Ca 3d": 0.48, "Zn 3d": 0.011, "In 5s": 0.036, "In 5p": 0.75}}, "structure": {"cell": {"a": 4.617, "b": 11.255, "c": 15.73}, "sites": [["Ca", "4c", 0, 0.1364, 0.25], ["Ca", "8f", 0, 0.4148, 0.1085], ["Zn", "8f", 0, 0.2914, 0.6041], ["In", "4c", 0, 0.8458, 0.25], ["In", "8f", 0, 0.1233, 0.0386]], "relaxed_in": "r²SCAN", "starting_structure": "a calculated one from the Alexandria database"}, "ground_state": {"method": "r²SCAN", "program": "our DFT code", "energy_above_hull_meV_per_atom": 27, "magnetic_order": "none"}, "notes_on_the_results": {"notes": ["Within 1.5 eV of the Fermi level the density of states, per eV and atom and averaged over about 0.1 eV, is highest (0.67) at the upper end of that range. Within 1.5 eV of the Fermi level it is lowest (0.27) at +0.65 eV."]}, "run_times": {"this_property": ["Our DFT code, r²SCAN single point with density of states, 2 runs (16 atoms, 192 k-points, 1,125-point k-mesh for the density of states): 52 to 56 s each on 16 vCPUs (AMD EPYC).", "Of these, the runs added for the analysis of the shells (methods run: r²SCAN) used 15 vCPU-minutes.", "Of these, the runs added for the analysis of the Fermi level (methods run: r²SCAN) used 14 vCPU-minutes.", "A calculation may also rest on runs that weren't added for it."]}}